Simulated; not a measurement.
{"formula": "AgGa2AsSe2", "space_group": "I-4m2", "property": "point defect", "of": {"defect": "C on As's site"}, "method": {"name": "HSE06 supercell at one k-point, with the atoms held where r²SCAN+rVV10 left them after a search in PBEsol, and corrected for its size", "program": "VASP 6.6.1, with our DFT code for the band gap and the permittivities, and pydefect 0.10.1 for the correction", "known_error": "Only two deep acceptors' levels were checked, which were 0.06 and 0.13 eV deeper than measured."}, "notes": ["Charges from +1 to −1 were calculated, in a supercell of 54 atoms whose images lie 11.9 Å apart. There, at one mean-value k-point, away from Γ, VASP relaxed seven defect structures with PBEsol, and then, with r²SCAN+rVV10, the best at each charge that the defect held. A relaxation stops, often at its first step in the second functional, once it is predicted to gain under 4 meV more in the first or 8 meV in the second, and that gain is counted. One that runs out of steps may have up to 50 meV left. The size correction (after Kumagai and Oba) uses a static permittivity of 9.8 to 11.4 by axis, from our DFT code's perturbation theory with r²SCAN. That functional gives this crystal a direct gap of only 0.40 eV, so the permittivity is a rough one, from a coarse k-mesh that avoids the points of high symmetry.", "Only the nearest neighbours are listed, so longer bonds may be left out.", "A shallow level's depth isn't the hybrid's own, since the model takes its mass and permittivity from the study in r²SCAN.", "The remaining notes are on the crystal's structure and ground state.", "r²SCAN+rVV10 puts Cu's and Ag's filled d levels too high, so such a compound's gap is typically 0.6 to 1.1 eV too narrow, and can close."], "caution": "Some of these results are doubtful; see the notes after them.", "structure": {"cell": {"a": 3.963, "c": 18.236}, "sites": [["Ag", "2a", 0, 0, 0], ["Ga", "4e", 0, 0, 0.3273], ["As", "2c", 0, 0.5, 0.25], ["Se", "4f", 0, 0.5, 0.5946]], "relaxed_in": "r²SCAN+rVV10", "starting_structure": "a calculated one, made by putting other elements into a structure from the Materials Project or the Crystallography Open Database and relaxing it with the learned potential PET-OMat"}, "values": {"host_band_gap_eV": 0.92, "stable_charges": [0, -1], "transition_levels": [{"charges": "0/-1", "above_valence_band_eV": 0.06, "below_conduction_band_eV": 0.86, "kind": "shallow acceptor"}]}, "ground_state": {"method": "r²SCAN+rVV10", "program": "our DFT code", "energy_above_hull_meV_per_atom": 24, "magnetic_order": "none"}, "notes_on_the_results": {"notes": ["VASP then ran HSE06 on two of the defect's structures and on the perfect cell, with the atoms held. Those are the states that were stable in r²SCAN or might become so, and the hybrid hasn't tested any other charge. The valence-band top is the perfect cell's highest level, moved by r²SCAN's step from its k-point to the true top, and the gap of 0.9 eV is HSE06's by our DFT code.", "As the Fermi level rises through the gap, the defect's charge goes from 0 to −1. (0/−1) is shallow: no deeper state of its hole was found, and a hydrogen-like model with a calculated band mass of 0.49 free-electron masses binds it by roughly 0.057 eV. No positive state was found to be stable in the gap.", "Counting from the valence-band top, the study from r²SCAN+rVV10's energies, in the same gap, has (0/−1) shallow, about 0.057 eV from the valence-band top by a hydrogen-like model.", "At a charge of −1, it has 4 Ga at 2.03 Å, where As had 4 Ga at 2.43 Å.", "In HSE06 some of the charge is in a band at a charge of 0, so that state is left out.", "These further numbers aren't settled. A state at a charge of 0 isn't counted, since some of the charge is in a band. If it is counted, then by HSE06's own states, at 0 and −1, (0/−1) lies 0.01 eV above the valence-band top. The energy of so spread a hole depends on the cell. At its one k-point, the perfect crystal's highest filled level lies 0.27 eV below the valence-band top, and the hole gains up to 0.10 eV by exchange with itself."]}, "run_times": {"this_property": ["Our DFT code, r²SCAN single point, 2 runs (6 atoms): 11 s (256 k-points) and 16 s (64 k-points) on 4 vCPUs.", "Our DFT code, r²SCAN single point with band energies, 4 runs (6 atoms): from 9 s (243 k-points, bands at 3 k-points) to 15 s (243 k-points, bands at 87 k-points) on 4 vCPUs, summing to 43 s.", "Our DFT code, HSE06 single point, 2 runs (6 atoms, 147 k-points): 32 to 40 s each on 16 vCPUs (AMD EPYC).", "Our DFT code, r²SCAN DFPT permittivity and Born charges with their ground state (6 atoms, 64 k-points): 4.3 min on 4 vCPUs (AMD EPYC).", "Our DFT code, r²SCAN DFPT Γ-point phonons with their ground state (6 atoms, 64 k-points): 12 min on 4 vCPUs (AMD EPYC).", "pydefect, finite-size charge corrections, 7 runs: 2 to 3 s each on 4 vCPUs (AMD EPYC), summing to 19 s.", "Its runs, timed or not, include those on the perfect crystal, and the semilocal search for the defect's structures."]}}